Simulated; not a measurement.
{"formula": "NaCrAsO", "space_group": "Pmma", "property": "Bader charges", "method": {"name": "r²SCAN, with Bader's analysis of the density", "program": "our DFT code", "known_error": "In our tests on over 100 crystals, our DFT code's and VASP's mean charges of an element differed by 0.01 e in the median, and by about 0.3 e at most, in perchlorates, where our DFT code's match a calculation with all the electrons."}, "notes": ["A Bader charge is not an oxidation state: in a salt it's usually smaller, and in an alloy it also counts how the atoms share the space.", "Our own script averages the atoms' charges, and gives any maximum of the density on a bond between two like atoms of a non-metal or metalloid to those atoms.", "Electrons between the atoms, as in an electride, count as an atom's unless the density has a maximum there.", "The remaining notes are on the crystal's structure and ground state.", "r²SCAN can give a metal moments that are too large, or that the real one lacks, and can choose the wrong order."], "values": {"mean_charges_e": {"Na": 0.84, "Cr": 1.36, "As": -0.99, "O": -1.22}, "mean_basin_volumes_Å3": {"Na": 9.8, "Cr": 9.8, "As": 33.4, "O": 14.8}}, "structure": {"cell": {"a": 5.557, "b": 3.508, "c": 6.959}, "sites": [["Na", "2e", 0.25, 0, 0.3709], ["Cr", "2b", 0, 0.5, 0], ["As", "2e", 0.25, 0, 0.8069], ["O", "2f", 0.25, 0.5, 0.1789]], "relaxed_in": "r²SCAN", "starting_structure": "a calculated one from the Open Quantum Materials Database"}, "ground_state": {"method": "r²SCAN", "program": "our DFT code", "energy_above_hull_meV_per_atom": 266, "magnetic_order": "ferromagnetic"}, "run_times": {"this_property": ["Our DFT code, r²SCAN single point with Bader charges (8 atoms, 672 k-points, spin-polarised): 2.2 min on 16 vCPUs (Intel Xeon)."]}}